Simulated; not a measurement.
{"material": "amorphous Al₀.₆Sc₀.₄O₁.₂₉N₀.₁₄ on GaN", "family": "amorphous insulators on GaN and silicon carbide", "design": {"channel": "GaN", "host": "Al", "guest": "Sc", "share": 0.4, "nitrogen": 0.1}, "what": "one cell of amorphous Al₀.₆Sc₀.₄O₁.₂₉N₀.₁₄", "formula": "Al29Sc20N7O63", "method": "Quenched from the melt with the learned potential PET-MAD, which also gave the vibrations, and relaxed with its cell in r²SCAN (our DFT code). The gap with vibrations is from one snapshot, so its difference from the gap at rest is noisy. A gap is at Γ. It passes over one filled level for every 20 anions, and up to as many empty ones that are spread over fewer than ten atoms. Our DFT code is version 0.2.0, and VASP is version 6.6.1, in our patched build r10. PET-MAD gives forces in two ways, as the gradient of its energy and by a quicker direct prediction, which needn't agree with it. This cell was quenched with the gradient, and the glasses in the method's own check against measurements with the direct forces. The optical permittivity is from r²SCAN in VASP.", "check_against_measurements": {"summary": "Barriers for holes were compared with 18 photoemission values from three groups, mostly of simple oxides on GaN. A change of insulator within one group's values was 0.63 eV off, against 1.03 eV for predicting no change, but among the metal oxides alone it was hardly better than predicting no change. Barriers for electrons failed the same check (1.6 eV off, no better than no change), and oxynitrides, the interface's own dipole and the other properties are unchecked.", "properties": {"barrier for holes": {"bar": "missed, with an error in a change of 0.63 eV, where 0.5 was allowed and predicting no change gives 1.03", "least_change_taken_as_resolved": "0.65 eV"}}, "failed": {"barrier for electrons": "an error in a change of 1.63 eV, against a bar of 0.50 and 1.60 for predicting no change"}}, "known_limit": "Against 12 measured cases on GaN and SiC, ten of this method's conduction edges were within about 0.8 eV, as often high as low. MgO's was about 3 eV too low, and that of an oxide of Al and Ti 1.5 eV too high. So a change in the barrier for electrons between insulators was no better than predicting none.", "caveats": ["By our own rule, a cell is partly crystallised if its cations' strongest Bragg peak is over half a perfect crystal's. Glassy ones have 0.15 to 0.4 of it, and some lie between.", "The hybrid's gaps of these glasses can miss those of real films by about 2 eV either way. Silica's is 9.9 eV against a measured 8.9 (Afanas'ev and Stesmans, 2000), and MgO's barriers on GaN are 2.3 eV for holes and 0.1 for electrons, against a measured 1.2 and 2.8 (Supardan and colleagues, 2019)."], "quench_ps": 14.4, "partly_crystallised": false, "density_g_cm3": 3.187, "optical_permittivity_zz": 3.456, "gap_ev": {"r2scan": 3.965, "hse06": 4.941, "dielectric_dependent_pbe0": 6.03, "dielectric_dependent_pbe0_with_vibrations": 5.357}, "cations": {"Al": {"anions_around": 4.138, "median_bond_angstrom": 1.798}, "Sc": {"anions_around": 5.5, "median_bond_angstrom": 2.088}}, "largest_force_left_ev_angstrom": 0.025, "structure_from_learned_potential": {"lattice_angstrom": [[11.346, 0.0, 0.0], [0.0, 11.346, 0.0], [0.0, 0.0, 11.346]], "sites_fractional": [["O", 0.979, 0.1845, 0.5659], ["O", 0.4885, 0.0681, 0.58], ["N", 0.1501, 0.5591, 0.2481], ["O", 0.95, 0.478, 0.1132], ["O", 0.0141, 0.1296, 0.0767], ["O", 0.2588, 0.8468, 0.6915], ["O", 0.192, 0.6678, 0.5353], ["Sc", 0.6853, 0.4722, 0.6945], ["Sc", 0.8306, 0.5359, 0.4631], ["O", 0.1797, 0.0908, 0.3377], ["O", 0.4261, 0.0342, 0.3433], ["N", 0.0333, 0.6897, 0.7201], ["O", 0.8282, 0.971, 0.0232], ["N", 0.1396, 0.8787, 0.9188], ["Al", 0.0449, 0.7081, 0.8807], ["O", 0.4978, 0.4857, 0.7481], ["Al", 0.5024, 0.5614, 0.4237], ["Al", 0.2239, 0.9699, 0.7757], ["Sc", 0.9191, 0.2627, 0.7209], ["Sc", 0.0174, 0.0984, 0.2475], ["O", 0.9076, 0.0839, 0.7633], ["Sc", 0.3255, 0.307, 0.0447], ["Sc", 0.0128, 0.9614, 0.0257], ["Al", 0.5433, 0.2153, 0.9234], ["Sc", 0.7206, 0.1512, 0.1351], ["Sc", 0.0693, 0.5363, 0.6245], ["Al", 0.2626, 0.8638, 0.0308], ["O", 0.6664, 0.6559, 0.7112], ["O", 0.2898, 0.3034, 0.8671], ["Al", 0.2839, 0.981, 0.2942], ["Al", 0.3565, 0.2041, 0.7659], ["Al", 0.0667, 0.5776, 0.1075], ["O", 0.2456, 0.8399, 0.3554], ["O", 0.8404, 0.1078, 0.2665], ["Sc", 0.6166, 0.2085, 0.6332], ["Sc", 0.3652, 0.5615, 0.6657], ["Al", 0.4591, 0.1833, 0.2944], ["O", 0.6888, 0.1834, 0.4658], ["O", 0.5524, 0.4492, 0.3285], ["N", 0.8499, 0.9841, 0.5134], ["Sc", 0.9969, 0.3091, 0.0701], ["O", 0.7746, 0.3919, 0.3657], ["Al", 0.206, 0.2414, 0.3075], ["N", 0.6096, 0.8665, 0.5417], ["O", 0.9935, 0.8036, 0.3442], ["Al", 0.4845, 0.9886, 0.717], ["O", 0.0485, 0.8934, 0.5778], ["O", 0.0825, 0.9381, 0.1846], ["O", 0.6517, 0.039, 0.7226], ["Sc", 0.5485, 0.4197, 0.1592], ["Al", 0.4512, 0.0024, 0.0619], ["O", 0.2378, 0.751, 0.1325], ["Al", 0.562, 0.7476, 0.6368], ["Al", 0.7755, 0.3218, 0.9189], ["O", 0.6292, 0.3797, 0.5607], ["O", 0.6991, 0.4654, 0.8878], ["O", 0.3832, 0.463, 0.1244], ["O", 0.3153, 0.9772, 0.1392], ["Sc", 0.8482, 0.6983, 0.714], ["O", 0.8551, 0.519, 0.6453], ["O", 0.399, 0.6524, 0.346], ["Al", 0.8963, 0.7347, 0.2409], ["Al", 0.5374, 0.9918, 0.4553], ["O", 0.5145, 0.8355, 0.7637], ["O", 0.5143, 0.3586, 0.9821], ["O", 0.158, 0.3626, 0.0348], ["O", 0.4262, 0.7036, 0.569], ["Al", 0.1379, 0.7782, 0.6369], ["Al", 0.6342, 0.3289, 0.4104], ["O", 0.2175, 0.5234, 0.7374], ["O", 0.3328, 0.2346, 0.2184], ["O", 0.7484, 0.2955, 0.7481], ["O", 0.6616, 0.802, 0.9777], ["O", 0.5884, 0.2377, 0.2225], ["Sc", 0.7273, 0.6305, 0.9711], ["O", 0.7937, 0.3095, 0.0874], ["Al", 0.3111, 0.7272, 0.4543], ["O", 0.0057, 0.4925, 0.4596], ["Sc", 0.7787, 0.0116, 0.85], ["O", 0.6545, 0.9762, 0.3531], ["O", 0.6356, 0.6311, 0.4585], ["Sc", 0.1447, 0.2375, 0.5885], ["O", 0.5247, 0.6292, 0.94], ["O", 0.4739, 0.2612, 0.4262], ["O", 0.7657, 0.8121, 0.2156], ["Sc", 0.3114, 0.603, 0.1989], ["O", 0.9333, 0.3212, 0.8964], ["Al", 0.1217, 0.7914, 0.2416], ["O", 0.8415, 0.608, 0.3011], ["O", 0.6929, 0.1768, 0.9442], ["Al", 0.5219, 0.7803, 0.9095], ["O", 0.6762, 0.5368, 0.1159], ["Al", 0.5363, 0.4843, 0.8937], ["O", 0.4035, 0.4816, 0.5162], ["O", 0.804, 0.8709, 0.7408], ["N", 0.2098, 0.3387, 0.4324], ["O", 0.0052, 0.7244, 0.1329], ["O", 0.0646, 0.2894, 0.2552], ["O", 0.4175, 0.8643, 0.9867], ["O", 0.1352, 0.0768, 0.6931], ["Al", 0.7707, 0.07, 0.401], ["Al", 0.1052, 0.4422, 0.3517], ["Al", 0.7329, 0.9384, 0.6207], ["Al", 0.7126, 0.8901, 0.0937], ["O", 0.5113, 0.2336, 0.7759], ["Al", 0.9891, 0.0378, 0.6284], ["O", 0.4425, 0.1496, 0.0184], ["N", 0.3618, 0.0478, 0.8015], ["Sc", 0.6978, 0.7855, 0.4047], ["O", 0.1109, 0.5872, 0.9564], ["O", 0.071, 0.3601, 0.6991], ["Sc", 0.1499, 0.418, 0.8604], ["Sc", 0.8064, 0.46, 0.2065], ["Al", 0.3582, 0.3368, 0.4973], ["O", 0.3194, 0.263, 0.6279], ["O", 0.6013, 0.998, 0.1074], ["Al", 0.9386, 0.85, 0.4814], ["O", 0.8827, 0.6866, 0.9033], ["O", 0.8408, 0.7336, 0.5155]]}, "structure_after_r2scan": {"lattice_angstrom": [[11.374, 0.193, -0.155], [0.193, 11.219, 0.197], [-0.155, 0.197, 11.393]], "sites_fractional": [["O", 0.9764, 0.1904, 0.5621], ["O", 0.4849, 0.0706, 0.5815], ["N", 0.14, 0.5677, 0.2488], ["O", 0.9446, 0.4858, 0.0962], ["O", 0.0066, 0.1261, 0.0814], ["O", 0.2588, 0.8364, 0.7081], ["O", 0.2015, 0.6677, 0.5386], ["Sc", 0.685, 0.4732, 0.6915], ["Sc", 0.8263, 0.5322, 0.4596], ["O", 0.1781, 0.0946, 0.3379], ["O", 0.4202, 0.0336, 0.344], ["N", 0.0342, 0.6903, 0.716], ["O", 0.8299, 0.964, 0.0235], ["N", 0.1381, 0.881, 0.9224], ["Al", 0.049, 0.7131, 0.8758], ["O", 0.4998, 0.4905, 0.7435], ["Al", 0.5064, 0.5573, 0.425], ["Al", 0.2242, 0.9667, 0.7808], ["Sc", 0.9168, 0.2675, 0.7158], ["Sc", 0.0149, 0.0994, 0.2516], ["O", 0.9086, 0.0841, 0.7586], ["Sc", 0.328, 0.3087, 0.0447], ["Sc", 0.0129, 0.9518, 0.0373], ["Al", 0.5436, 0.2168, 0.9253], ["Sc", 0.7192, 0.1488, 0.1377], ["Sc", 0.0674, 0.5345, 0.6235], ["Al", 0.265, 0.8622, 0.0337], ["O", 0.6697, 0.656, 0.7123], ["O", 0.2927, 0.307, 0.8671], ["Al", 0.2778, 0.982, 0.2884], ["Al", 0.3545, 0.2064, 0.7684], ["Al", 0.0592, 0.5858, 0.1027], ["O", 0.2461, 0.8401, 0.357], ["O", 0.8386, 0.1068, 0.2722], ["Sc", 0.611, 0.2127, 0.6336], ["Sc", 0.3594, 0.5635, 0.6603], ["Al", 0.4574, 0.1842, 0.2947], ["O", 0.6903, 0.1869, 0.4737], ["O", 0.5482, 0.4501, 0.3242], ["N", 0.8498, 0.9833, 0.5185], ["Sc", 0.9964, 0.3085, 0.0642], ["O", 0.7728, 0.3889, 0.3651], ["Al", 0.2022, 0.2453, 0.3035], ["N", 0.6111, 0.8667, 0.5446], ["O", 0.9953, 0.7994, 0.3477], ["Al", 0.485, 0.9945, 0.7216], ["O", 0.055, 0.8952, 0.5714], ["O", 0.092, 0.9392, 0.1952], ["O", 0.6528, 0.0399, 0.7227], ["Sc", 0.5515, 0.4238, 0.1553], ["Al", 0.4503, 0.0016, 0.0606], ["O", 0.2384, 0.7501, 0.138], ["Al", 0.5597, 0.7523, 0.6445], ["Al", 0.7753, 0.3158, 0.9174], ["O", 0.6257, 0.3883, 0.5551], ["O", 0.7024, 0.4635, 0.8854], ["O", 0.3823, 0.4645, 0.1203], ["O", 0.3159, 0.9783, 0.1362], ["Sc", 0.8494, 0.694, 0.7138], ["O", 0.8559, 0.5122, 0.6445], ["O", 0.3984, 0.6516, 0.3461], ["Al", 0.8981, 0.7341, 0.2454], ["Al", 0.5323, 0.9941, 0.4588], ["O", 0.5161, 0.839, 0.7677], ["O", 0.5196, 0.3612, 0.9811], ["O", 0.1572, 0.3553, 0.0322], ["O", 0.4308, 0.7066, 0.5681], ["Al", 0.1432, 0.7766, 0.6376], ["Al", 0.6334, 0.3306, 0.4096], ["O", 0.217, 0.5205, 0.7351], ["O", 0.3278, 0.2358, 0.2175], ["O", 0.7436, 0.2934, 0.7465], ["O", 0.6655, 0.796, 0.9803], ["O", 0.5856, 0.2377, 0.2219], ["Sc", 0.7377, 0.6236, 0.9693], ["O", 0.7959, 0.3053, 0.0865], ["Al", 0.3154, 0.7268, 0.453], ["O", 0.0053, 0.4907, 0.4622], ["Sc", 0.7847, 0.0117, 0.8481], ["O", 0.6491, 0.9868, 0.3579], ["O", 0.6406, 0.6278, 0.4491], ["Sc", 0.1426, 0.2364, 0.5857], ["O", 0.5277, 0.6275, 0.9389], ["O", 0.473, 0.2611, 0.4253], ["O", 0.7645, 0.8148, 0.2243], ["Sc", 0.3073, 0.5958, 0.2044], ["O", 0.9301, 0.3162, 0.8923], ["Al", 0.124, 0.7855, 0.2485], ["O", 0.8538, 0.5985, 0.2959], ["O", 0.694, 0.1746, 0.9453], ["Al", 0.5235, 0.78, 0.914], ["O", 0.6822, 0.535, 0.1157], ["Al", 0.541, 0.4864, 0.8887], ["O", 0.4016, 0.4818, 0.514], ["O", 0.807, 0.8682, 0.7433], ["N", 0.2088, 0.3398, 0.4276], ["O", 0.9991, 0.7377, 0.1304], ["O", 0.0559, 0.2959, 0.2534], ["O", 0.4188, 0.8609, 0.992], ["O", 0.1341, 0.0739, 0.6898], ["Al", 0.7678, 0.0735, 0.4051], ["Al", 0.0992, 0.4465, 0.3517], ["Al", 0.733, 0.9394, 0.6225], ["Al", 0.7146, 0.8861, 0.0922], ["O", 0.509, 0.2314, 0.7771], ["Al", 0.9872, 0.0386, 0.6243], ["O", 0.4426, 0.1526, 0.0185], ["N", 0.3603, 0.047, 0.8043], ["Sc", 0.695, 0.7893, 0.4061], ["O", 0.1167, 0.592, 0.9587], ["O", 0.0714, 0.3577, 0.7002], ["Sc", 0.1499, 0.418, 0.859], ["Sc", 0.8146, 0.4528, 0.2052], ["Al", 0.3566, 0.3367, 0.4954], ["O", 0.3164, 0.2659, 0.628], ["O", 0.6023, 0.9958, 0.1045], ["Al", 0.9402, 0.8479, 0.4824], ["O", 0.8884, 0.6819, 0.8981], ["O", 0.8416, 0.732, 0.5113]]}, "run_times": ["r²SCAN and HSE06 on the channel's crystal in our DFT code (4 atoms): 11 s on 16 vCPUs (Intel Xeon).", "melt and quench of the insulator on the channel with PET-MAD, 10 runs (298 atoms): 1,165 to 2,798 s each on 16 vCPUs (AMD EPYC).", "r²SCAN relaxation of the stack in our DFT code, 10 runs (388 atoms): 379 to 977 s each on 16 vCPUs (AMD EPYC, Intel Xeon).", "melt, quench and vibrations of the glass with PET-MAD, on its energy's gradient, 6 runs (119 atoms): 4,737 to 4,885 s each on 4 vCPUs (AMD EPYC).", "r²SCAN relaxation of the glass in our DFT code, 6 runs (119 atoms): 87 to 179 s each on 16 vCPUs (AMD EPYC, Intel Xeon).", "levels of the glass in our DFT code, once with HSE06 and twice with dielectric-dependent PBE0, 6 runs (119 atoms): 239 to 469 s each on 16 vCPUs (AMD EPYC)."]}